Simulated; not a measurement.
{"formula": "Zn2Fe3CrO8", "space_group": "R-3m", "property": "relaxed structure and formation energy", "method": {"name": "r²SCAN+U (U = 2.5 eV on Fe and 1 eV on Cr)", "program": "dft", "known_error": "On oxides and halides with a U in our tests, it missed measured formation enthalpies by 0.03 eV per atom and volumes by 1% on average. Its competing phases and elements may have used any of our builds. Put on one zero, their energies agreed within 0.13 meV per atom in nine of ten, but about one magnetic run in fifty ended in another state."}, "notes": ["A learned potential took the relaxation's first steps, and DFT finished it. No distortion of lower symmetry was looked for, except any that an order of spins or orbitals brings, so the crystal may be unstable against one.", "The hull is built from a list of measured and predicted phases of these elements, in the same method. Most of those were relaxed by a learned potential and then loosely by DFT, which in a few left the potential's cell as it was.", "The energies of the metals with a U, and of O₂, F₂ and Cl₂, each have a shift that is fitted to measured formation enthalpies.", "A label such as O1 counts that element's sites, in the structure's order.", "The formation energy is relative to hcp Zn, Fe's fitted energy, Cr's fitted energy and O₂'s fitted energy.", "Our list of phases has no other structure of this formula, so none was compared.", "The relaxed crystal is itself among the listed phases, one from the Materials Project.", "In our tests on oxides, the gap in r²SCAN with a U missed measured ones by 0.5 eV on average, and was about as often too wide as too narrow.", "r²SCAN+U can choose the wrong magnetic order, or give one to a crystal that really has none."], "values": {"formation_energy_eV_per_atom": -1.845, "energy_above_hull_meV_per_atom": 0, "band_gap_eV": 1.82, "gap_is_direct": false, "least_direct_gap_eV": 1.98, "density_g_per_cm3": 5.33, "volume_Å3_per_atom": 10.65, "magnetic_order": "ferrimagnetic", "kind_of_order_is_decided_in_this_method": true, "net_moment_μB_per_formula_unit": 12.0, "dimensions_of_bonding": 3, "is_polar": false, "nearest_neighbours_Å": {"Zn–O": 1.96, "Cr–O": 2.0, "Fe–O": 2.02}, "neighbours": {"Zn": "4 O (1 at 1.96 and 3 at 1.98 Å) [ZnO₄ tetrahedron]", "Fe": "6 O (2 at 2.02 and 4 at 2.03 Å) [FeO₆ octahedron, angles 84 to 96°]", "Cr": "6 O at 2.00 Å [CrO₆ octahedron, angles 86 to 94°]", "O1": "1 Zn at 1.96 Å and 3 Fe at 2.02 Å", "O2": "1 Zn at 1.98 Å, 1 Cr at 2.00 Å and 2 Fe at 2.03 Å"}, "shortest_distances_of_other_pairs_Å": {"Fe–Cr": 2.97, "Fe–Fe": 2.98, "Zn–Fe": 3.48, "Zn–Cr": 3.49, "Zn–Zn": 3.64}, "lowest_mixture_of_other_formulas": [{"formula": "ZnFe2O4", "space_group": "Fd-3m", "share_of_atoms": 0.5, "formation_energy_eV_per_atom": -1.705, "structure_is_from": "the Materials Project"}, {"formula": "ZnFeCrO4", "space_group": "Imma", "share_of_atoms": 0.5, "formation_energy_eV_per_atom": -1.983, "structure_is_from": "the Materials Project"}], "energy_above_that_mixture_meV_per_atom": 0}, "structure": {"cell": {"a": 5.958, "c": 14.552}, "sites": [["Zn", "6c", 0, 0, 0.3745], ["Fe", "9d", 0.5, 0, 0.5], ["Cr", "3a", 0, 0, 0], ["O", "6c", 0, 0, 0.2399], ["O", "18h", 0.1522, 0.8478, 0.0851]], "relaxed_in": "r²SCAN+U (U = 2.5 eV on Fe and 1 eV on Cr)", "before_relaxation": {"source": "a calculated one from the Materials Project", "space_group": "R-3m", "cell": {"a": 6.026, "c": 14.809}, "sites": [["Zn", "6c", 0, 0, 0.3747], ["Fe", "9d", 0.5, 0, 0.5], ["Cr", "3a", 0, 0, 0], ["O", "6c", 0, 0, 0.2398], ["O", "18h", 0.1522, 0.8478, 0.0865]]}}, "notes_on_the_results": {"notes": ["Through its 4 O, Zn shares corners with 9 Fe and 3 Cr. Through its 6 O, Fe shares edges with 4 Fe and 2 Cr, and corners with 6 Zn. Through its 6 O, Cr shares edges with 6 Fe, and corners with 6 Zn.", "Occupations of the d shells' natural orbitals, out of 1 for each spin, with U = 1 eV on Cr and 2.5 eV on Fe: Fe, majority 1.00 × 3, 0.99 × 2 and minority 0.28, 0.27, 0.08 × 3; Cr, majority 0.98, 0.97 × 2, 0.31 × 2 and minority 0.24 × 2, 0.09 × 3.", "The band gap is indirect, from the zone-boundary point k = (0, 0.5, 1) to Γ. Both edges of the gap belong to the minority spin. The least direct gap within one spin lies at the zone-boundary point k = (0, 0, 1.5). Here k is in the reciprocal axes of the conventional cell."]}, "run_times": {"relaxation_and_ground_state": ["r²SCAN+U single point, 14 runs (spin-polarised): from 5 s (14 atoms, 50 k-points, light settings) to 37 s (14 atoms, 7×7×7 k-mesh) on 4 vCPUs, summing to 4.4 min.", "r²SCAN+U relaxation, 4 runs (spin-polarised): from 13 s (14 atoms, 4×4×4 k-mesh, 6 steps) to 25 s (14 atoms, 4×4×4 k-mesh, 5 steps) on 4 vCPUs, summing to 79 s.", "r²SCAN+U search for the lowest filling of the orbitals (14 atoms, 16 k-points, spin-polarised, light settings): 2.3 min on 4 vCPUs (Intel Xeon 6975P-C).", "r²SCAN+U single point (14 atoms, 50 k-points, light settings): 8 s on 4 vCPUs (AMD EPYC).", "r²SCAN+U single point with band energies, 2 runs (14 atoms, 7×7×7 k-mesh, spin-polarised): 31 s (bands at 38 k-points) and 72 s (bands at 62 k-points) on 4 vCPUs (Intel Xeon).", "Together these used 40 vCPU-minutes."]}}